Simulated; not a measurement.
{"series": "Core levels after adsorption of compounds of Al on bare monoclinic HfO₂(-111)", "what_changes": "the ligands", "about": "These values are gathered from the members' own records, and the series may have further members that aren't given here. A pair of members is compared in the methods that have both. The methods disagree on it if two put it in opposite orders, each by more than any stated margin, and it's otherwise too close to tell if one is within that margin. Signs are counted likewise. A percentage is null where the mean size is within the margin. Agreement between methods doesn't show that they're right.", "quantities": [{"quantity": "Al 2p3/2 binding energy from the clean face's vacuum level, in eV", "methods_and_checks": ["Plane-wave PAW DFT in VASP 6.6.1, as the difference of total energies with and without a core hole, corrected on a surface for the hole's periodic images. Each functional takes the same structure, which r²SCAN+rVV10 in our DFT code relaxed, mostly from a learned potential's proposal. Each element's binding energies are tied to one measured line, so the functionals' agreement on their size shows little, and it's their changes between members that test them. The runs have a frozen core, and on our test molecules r²SCAN's 2p shifts of Al, Si, P and S were on average 6 to 7% larger than all-electron PySCF's, by up to 0.6 eV, and some metals' were off by as large a share or more. A small shift whose initial- and final-state parts nearly cancel can be off by a larger one. A member with unlike atoms of an element gives the sort that its note names. Unless the quantity names an element, that atom can be of another element from one member to the next, as the one that binds comes first. Outside metals each face has its own zero, its vacuum level, so a change of binding energy between faces includes that of their potentials, and spectra wouldn't show it as it stands. Members can differ in their site and coverage, and their own records have the known errors."], "members": [{"member": "AlCl3", "note": "2p3/2 of Al in AlCl3, bonded to 3 Cl, and to O of the surface; its sort is unchecked against measurements", "r²SCAN": 79.94, "HSE06": 79.91, "PBEsol": 79.7}, {"member": "AlMe2Cl", "note": "2p3/2 of Al in AlMe2Cl, bonded to 2 C and Cl, and to O of the surface; its sort is unchecked against measurements", "r²SCAN": 78.44, "HSE06": 78.41, "PBEsol": 78.33}, {"member": "AlMe3", "note": "2p3/2 of Al in AlMe3, bonded to 3 C, and to O of the surface; its sort is unchecked against measurements", "r²SCAN": 77.51, "HSE06": 77.44, "PBEsol": 77.43}, {"member": "AlMe2(OiPr)", "note": "2p3/2 of Al in AlMe2(OiPr), bonded to O and 2 C, and to O of the surface; its sort is unchecked against measurements", "r²SCAN": 78.27, "HSE06": 78.22, "PBEsol": 78.17}, {"member": "AlEt3", "note": "2p3/2 of Al in AlEt3, bonded to 3 C, and to O of the surface; its sort is unchecked against measurements", "r²SCAN": 77.38, "HSE06": 77.31, "PBEsol": 77.3}], "agreement": {"margin": 0.1, "all methods": {"on_each_member's_sign": {"agree": 5, "disagree": 0}, "on_each_pair's_order": {"agree": 10, "disagree": 0}}, "HSE06 against r²SCAN": {"on_each_member's_sign": {"agree": 5, "disagree": 0}, "on_each_pair's_order": {"agree": 10, "disagree": 0}, "mean_difference": -0.05, "mean_absolute_difference_as_percent_of_the_mean_size": 0.1, "mean_absolute_difference_in_changes_between_members_as_percent_of_their_mean_size": 2.0}, "PBEsol against r²SCAN": {"on_each_member's_sign": {"agree": 5, "disagree": 0}, "on_each_pair's_order": {"agree": 10, "disagree": 0}, "mean_difference": -0.122, "mean_absolute_difference_as_percent_of_the_mean_size": 0.2, "mean_absolute_difference_in_changes_between_members_as_percent_of_their_mean_size": 5.8}}}, {"quantity": "shift of the named atom's line from the free molecule's, in eV", "methods_and_checks": ["Plane-wave PAW DFT in VASP 6.6.1, as the difference of total energies with and without a core hole, corrected on a surface for the hole's periodic images. Each functional takes the same structure, which r²SCAN+rVV10 in our DFT code relaxed, mostly from a learned potential's proposal. Each element's binding energies are tied to one measured line, so the functionals' agreement on their size shows little, and it's their changes between members that test them. The runs have a frozen core, and on our test molecules r²SCAN's 2p shifts of Al, Si, P and S were on average 6 to 7% larger than all-electron PySCF's, by up to 0.6 eV, and some metals' were off by as large a share or more. A small shift whose initial- and final-state parts nearly cancel can be off by a larger one. A member with unlike atoms of an element gives the sort that its note names. Unless the quantity names an element, that atom can be of another element from one member to the next, as the one that binds comes first. Outside metals each face has its own zero, its vacuum level, so a change of binding energy between faces includes that of their potentials, and spectra wouldn't show it as it stands. Members can differ in their site and coverage, and their own records have the known errors."], "members": [{"member": "AlCl3", "note": "2p3/2 of Al in AlCl3, bonded to 3 Cl, and to O of the surface; counted from free AlCl3's Al bonded to 3 Cl; its sort is unchecked against measurements", "r²SCAN": -2.7, "HSE06": -2.73, "PBEsol": -2.7}, {"member": "AlMe2Cl", "note": "2p3/2 of Al in AlMe2Cl, bonded to 2 C and Cl, and to O of the surface; counted from free AlMe2Cl's Al bonded to 2 C and Cl; its sort is unchecked against measurements", "r²SCAN": -2.01, "HSE06": -2.03, "PBEsol": -2.04}, {"member": "AlMe3", "note": "2p3/2 of Al in AlMe3, bonded to 3 C, and to O of the surface; counted from free AlMe3's Al bonded to 3 C; its sort is unchecked against measurements", "r²SCAN": -1.83, "HSE06": -1.86, "PBEsol": -1.89}, {"member": "AlMe2(OiPr)", "note": "2p3/2 of Al in AlMe2(OiPr), bonded to O and 2 C, and to O of the surface; counted from free AlMe2(OiPr)'s Al bonded to O and 2 C; its sort is unchecked against measurements", "r²SCAN": -1.17, "HSE06": -1.21, "PBEsol": -1.2}, {"member": "AlEt3", "note": "2p3/2 of Al in AlEt3, bonded to 3 C, and to O of the surface; counted from free AlEt3's Al bonded to 3 C; its sort is unchecked against measurements", "r²SCAN": -1.52, "HSE06": -1.57, "PBEsol": -1.57}], "agreement": {"margin": 0.1, "all methods": {"on_each_member's_sign": {"agree": 5, "disagree": 0}, "on_each_pair's_order": {"agree": 10, "disagree": 0}}, "HSE06 against r²SCAN": {"on_each_member's_sign": {"agree": 5, "disagree": 0}, "on_each_pair's_order": {"agree": 10, "disagree": 0}, "mean_difference": -0.034, "mean_absolute_difference_as_percent_of_the_mean_size": 1.8, "mean_absolute_difference_in_changes_between_members_as_percent_of_their_mean_size": 2.0}, "PBEsol against r²SCAN": {"on_each_member's_sign": {"agree": 5, "disagree": 0}, "on_each_pair's_order": {"agree": 10, "disagree": 0}, "mean_difference": -0.034, "mean_absolute_difference_as_percent_of_the_mean_size": 1.8, "mean_absolute_difference_in_changes_between_members_as_percent_of_their_mean_size": 3.9}}}, {"quantity": "Cl 2p3/2 binding energy from the clean face's vacuum level, in eV", "methods_and_checks": ["Plane-wave PAW DFT in VASP 6.6.1, as the difference of total energies with and without a core hole, corrected on a surface for the hole's periodic images. Each functional takes the same structure, which r²SCAN+rVV10 in our DFT code relaxed, mostly from a learned potential's proposal. Each element's binding energies are tied to one measured line, so the functionals' agreement on their size shows little, and it's their changes between members that test them. The runs have a frozen core, and on our test molecules r²SCAN's 2p shifts of Al, Si, P and S were on average 6 to 7% larger than all-electron PySCF's, by up to 0.6 eV, and some metals' were off by as large a share or more. A small shift whose initial- and final-state parts nearly cancel can be off by a larger one. A member with unlike atoms of an element gives the sort that its note names. Unless the quantity names an element, that atom can be of another element from one member to the next, as the one that binds comes first. Outside metals each face has its own zero, its vacuum level, so a change of binding energy between faces includes that of their potentials, and spectra wouldn't show it as it stands. Members can differ in their site and coverage, and their own records have the known errors."], "members": [{"member": "AlCl3", "note": "2p3/2 of Cl in AlCl3, bonded to Al, and to Hf of the surface; its sort is unchecked against measurements", "r²SCAN": 204.55, "HSE06": 204.55, "PBEsol": 204.55}, {"member": "AlMe2Cl", "note": "2p3/2 of Cl in AlMe2Cl, bonded to Al, and to Hf of the surface; its sort is unchecked against measurements", "r²SCAN": 204.31, "HSE06": 204.29, "PBEsol": 204.3}], "agreement": {"margin": 0.1, "all methods": {"on_each_member's_sign": {"agree": 2, "disagree": 0}, "on_each_pair's_order": {"agree": 1, "disagree": 0}}, "HSE06 against r²SCAN": {"on_each_member's_sign": {"agree": 2, "disagree": 0}, "on_each_pair's_order": {"agree": 1, "disagree": 0}, "mean_difference": -0.01, "mean_absolute_difference_as_percent_of_the_mean_size": 0.0, "mean_absolute_difference_in_changes_between_members_as_percent_of_their_mean_size": 8.3}, "PBEsol against r²SCAN": {"on_each_member's_sign": {"agree": 2, "disagree": 0}, "on_each_pair's_order": {"agree": 1, "disagree": 0}, "mean_difference": -0.005, "mean_absolute_difference_as_percent_of_the_mean_size": 0.0, "mean_absolute_difference_in_changes_between_members_as_percent_of_their_mean_size": 4.2}}}, {"quantity": "shift from the substrate's own line, of a surface atom that the species has changed, in eV", "methods_and_checks": ["Plane-wave PAW DFT in VASP 6.6.1, as the difference of total energies with and without a core hole, corrected on a surface for the hole's periodic images. Each functional takes the same structure, which r²SCAN+rVV10 in our DFT code relaxed, mostly from a learned potential's proposal. Each element's binding energies are tied to one measured line, so the functionals' agreement on their size shows little, and it's their changes between members that test them. The runs have a frozen core, and on our test molecules r²SCAN's 2p shifts of Al, Si, P and S were on average 6 to 7% larger than all-electron PySCF's, by up to 0.6 eV, and some metals' were off by as large a share or more. A small shift whose initial- and final-state parts nearly cancel can be off by a larger one. A member with unlike atoms of an element gives the sort that its note names. Unless the quantity names an element, that atom can be of another element from one member to the next, as the one that binds comes first. Outside metals each face has its own zero, its vacuum level, so a change of binding energy between faces includes that of their potentials, and spectra wouldn't show it as it stands. Members can differ in their site and coverage, and their own records have the known errors."], "members": [{"member": "AlCl3", "note": "4f7/2 of surface Hf bonded to 6 O, and to Cl of the species; its sort is unchecked against measurements", "r²SCAN": 0.2, "HSE06": 0.22, "PBEsol": 0.18}, {"member": "AlMe2Cl", "note": "4f7/2 of surface Hf bonded to 6 O, and to Cl of the species; its sort is unchecked against measurements", "r²SCAN": 0.13, "HSE06": 0.15, "PBEsol": 0.1}, {"member": "AlMe3", "note": "4f7/2 of surface Hf bonded to 6 O, and to C of the species; its sort is unchecked against measurements", "r²SCAN": 0.03, "HSE06": 0.04, "PBEsol": 0.01}, {"member": "AlMe2(OiPr)", "note": "4f7/2 of surface Hf bonded to 6 O, and to O of the species; its sort is unchecked against measurements", "r²SCAN": 0.06, "HSE06": 0.08, "PBEsol": 0.04}, {"member": "AlEt3", "note": "4f7/2 of surface Hf bonded to 6 O, and to C of the species; its sort is unchecked against measurements", "r²SCAN": 0.04, "HSE06": 0.06, "PBEsol": 0.02}], "agreement": {"margin": 0.1, "all methods": {"on_each_member's_sign": {"agree": 1, "disagree": 0, "too_close_to_tell": 4}, "on_each_pair's_order": {"agree": 3, "disagree": 0, "too_close_to_tell": 7}}, "HSE06 against r²SCAN": {"on_each_member's_sign": {"agree": 2, "disagree": 0, "too_close_to_tell": 3}, "on_each_pair's_order": {"agree": 3, "disagree": 0, "too_close_to_tell": 7}, "mean_difference": 0.018, "mean_absolute_difference_as_percent_of_the_mean_size": null, "mean_absolute_difference_in_changes_between_members_as_percent_of_their_mean_size": null}, "PBEsol against r²SCAN": {"on_each_member's_sign": {"agree": 1, "disagree": 0, "too_close_to_tell": 4}, "on_each_pair's_order": {"agree": 3, "disagree": 0, "too_close_to_tell": 7}, "mean_difference": -0.022, "mean_absolute_difference_as_percent_of_the_mean_size": null, "mean_absolute_difference_in_changes_between_members_as_percent_of_their_mean_size": null}}}, {"quantity": "C 1s binding energy from the clean face's vacuum level, in eV", "methods_and_checks": ["Plane-wave PAW DFT in VASP 6.6.1, as the difference of total energies with and without a core hole, corrected on a surface for the hole's periodic images. Each functional takes the same structure, which r²SCAN+rVV10 in our DFT code relaxed, mostly from a learned potential's proposal. Each element's binding energies are tied to one measured line, so the functionals' agreement on their size shows little, and it's their changes between members that test them. The runs have a frozen core, and on our test molecules r²SCAN's 2p shifts of Al, Si, P and S were on average 6 to 7% larger than all-electron PySCF's, by up to 0.6 eV, and some metals' were off by as large a share or more. A small shift whose initial- and final-state parts nearly cancel can be off by a larger one. A member with unlike atoms of an element gives the sort that its note names. Unless the quantity names an element, that atom can be of another element from one member to the next, as the one that binds comes first. Outside metals each face has its own zero, its vacuum level, so a change of binding energy between faces includes that of their potentials, and spectra wouldn't show it as it stands. Members can differ in their site and coverage, and their own records have the known errors."], "members": [{"member": "AlMe2Cl", "note": "1s of C in AlMe2Cl, bonded to 3 H and Al, and to Hf of the surface; its sort is unchecked against measurements", "r²SCAN": 288.79, "HSE06": 288.84, "PBEsol": 288.86}, {"member": "AlMe3", "note": "1s of C in AlMe3, bonded to 3 H and Al, and to Hf of the surface; its sort is unchecked against measurements", "r²SCAN": 288.63, "HSE06": 288.66, "PBEsol": 288.71}, {"member": "AlMe2(OiPr)", "note": "1s of C in AlMe2(OiPr), bonded to 3 H and Al, and to Hf of the surface; its sort is unchecked against measurements", "r²SCAN": 288.75, "HSE06": 288.8, "PBEsol": 288.83}, {"member": "AlEt3", "note": "1s of C in AlEt3, bonded to 2 H, C and Al, and to Hf of the surface; its sort is unchecked against measurements", "r²SCAN": 288.76, "HSE06": 288.79, "PBEsol": 288.87}], "agreement": {"margin": 0.1, "all methods": {"on_each_member's_sign": {"agree": 4, "disagree": 0}, "on_each_pair's_order": {"agree": 3, "disagree": 0, "too_close_to_tell": 3}}, "HSE06 against r²SCAN": {"on_each_member's_sign": {"agree": 4, "disagree": 0}, "on_each_pair's_order": {"agree": 3, "disagree": 0, "too_close_to_tell": 3}, "mean_difference": 0.04, "mean_absolute_difference_as_percent_of_the_mean_size": 0.0, "mean_absolute_difference_in_changes_between_members_as_percent_of_their_mean_size": null}, "PBEsol against r²SCAN": {"on_each_member's_sign": {"agree": 4, "disagree": 0}, "on_each_pair's_order": {"agree": 3, "disagree": 0, "too_close_to_tell": 3}, "mean_difference": 0.085, "mean_absolute_difference_as_percent_of_the_mean_size": 0.0, "mean_absolute_difference_in_changes_between_members_as_percent_of_their_mean_size": null}}}]}